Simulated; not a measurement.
{"material": "amorphous Ga₀.₉Ti₀.₁O₁.₅₅ on GaN", "family": "amorphous insulators on GaN and silicon carbide", "design": {"channel": "GaN", "host": "Ga", "guest": "Ti", "share": 0.1, "nitrogen": 0}, "what": "one periodic stack of amorphous Ga₀.₉Ti₀.₁O₁.₅₅ and GaN(0001), with two interfaces", "formula": "Ga164Ti5H18N120O85", "method": "Quenched from the melt with the learned potential PET-MAD, and partly relaxed in r²SCAN with the channel's inner planes held. The barriers use this stack's line-up, HSE06 edges for the channel, and dielectric-dependent PBE0 edges for the vibrating glass. The channel is two mirrored halves, whose backs are capped with hydrogen and face each other across a gap.", "check_against_measurements": {"summary": "Barriers for holes were compared with 18 photoemission values from three groups, mostly of simple oxides on GaN. A change of insulator within one group's values was 0.63 eV off, against 1.03 eV for predicting no change, but among the metal oxides alone it was hardly better than predicting no change. Barriers for electrons failed the same check (1.6 eV off, no better than no change), and oxynitrides, the interface's own dipole and the other properties are unchecked.", "properties": {"barrier for holes": {"bar": "missed, with an error in a change of 0.63 eV, where 0.5 was allowed and predicting no change gives 1.03", "least_change_taken_as_resolved": "0.65 eV"}}, "failed": {"barrier for electrons": "an error in a change of 1.63 eV, against a bar of 0.50 and 1.60 for predicting no change"}}, "known_limit": "Against 12 measured cases on GaN and SiC, ten of this method's conduction edges were within about 0.8 eV, as often high as low. MgO's was about 3 eV too low, and that of an oxide of Al and Ti 1.5 eV too high. So a change in the barrier for electrons between insulators was no better than predicting none.", "caveats": ["By our own rule, a cell is partly crystallised if its cations' strongest Bragg peak is over half a perfect crystal's. Glassy ones have 0.15 to 0.4 of it, and some lie between.", "The hybrid's gaps of these glasses can miss those of real films by about 2 eV either way. Silica's is 9.9 eV against a measured 8.9 (Afanas'ev and Stesmans, 2000), and MgO's barriers on GaN are 2.3 eV for holes and 0.1 for electrons, against a measured 1.2 and 2.8 (Supardan and colleagues, 2019)."], "against_photoemission": "This very pair wasn't compared. In the check's Ga₂O₃ on GaN, the insulator's conduction edge over the channel's valence edge is 0.38 eV below one group's measured value, and the barrier for holes is within 0.1 eV of one group's measured value. This design may miss by another amount.", "quench_ps": 14.1, "partly_crystallised": false, "strongest_bragg_peak_of_the_cations": 0.278, "barriers_ev": {"electrons": 0.533, "holes": 1.151}, "r2scan_gap_at_one_k_point_ev": 2.406, "largest_force_left_ev_angstrom": 0.084, "structure_from_learned_potential": {"lattice_angstrom": [[9.567, 5.524, 0.0], [-9.567, 5.524, 0.0], [0.0, 0.0, 46.039]], "sites_fractional": [["Ga", 0.9978, 0.5026, 0.6098], ["Ga", 0.1646, 0.8342, 0.6083], ["Ga", 0.9978, 0.0021, 0.6102], ["Ga", 0.162, 0.3318, 0.6083], ["Ga", 0.3312, 0.6664, 0.6084], ["Ga", 0.3275, 0.1668, 0.6117], ["Ga", 0.491, 0.4958, 0.609], ["Ga", 0.6676, 0.8328, 0.6081], ["Ga", 0.4942, 0.9977, 0.6086], ["Ga", 0.6636, 0.3296, 0.6083], ["Ga", 0.8273, 0.6618, 0.6084], ["Ga", 0.8288, 0.1614, 0.6093], ["N", 0.1647, 0.6658, 0.595], ["N", 0.3308, 0.0022, 0.5955], ["N", 0.1627, 0.1657, 0.5949], ["N", 0.3284, 0.4992, 0.5946], ["N", 0.4992, 0.8328, 0.5956], ["N", 0.4975, 0.3322, 0.5963], ["N", 0.6606, 0.6623, 0.5951], ["N", 0.8317, 0.9986, 0.5946], ["N", 0.6625, 0.163, 0.5951], ["N", 0.8301, 0.4972, 0.595], ["N", 0.994, 0.8319, 0.5964], ["N", 0.9935, 0.3328, 0.5964], ["Ga", 0.1663, 0.6662, 0.5529], ["Ga", 0.3332, 0.0012, 0.5532], ["Ga", 0.1665, 0.1663, 0.5532], ["Ga", 0.3328, 0.4999, 0.5526], ["Ga", 0.5001, 0.8334, 0.553], ["Ga", 0.4992, 0.3328, 0.5536], ["Ga", 0.6657, 0.6658, 0.5529], ["Ga", 0.8338, 0.0001, 0.5528], ["Ga", 0.6664, 0.1661, 0.5529], ["Ga", 0.8332, 0.4995, 0.5528], ["Ga", 0.9991, 0.8337, 0.5534], ["Ga", 0.9991, 0.3334, 0.5535], ["N", 0.0, 0.5, 0.5391], ["N", 0.1667, 0.8333, 0.5391], ["N", 0.0, 0.0, 0.5391], ["N", 0.1667, 0.3333, 0.5391], ["N", 0.3333, 0.6667, 0.5391], ["N", 0.3333, 0.1667, 0.5391], ["N", 0.5, 0.5, 0.5391], ["N", 0.6667, 0.8333, 0.5391], ["N", 0.5, 0.0, 0.5391], ["N", 0.6667, 0.3333, 0.5391], ["N", 0.8333, 0.6667, 0.5391], ["N", 0.8333, 0.1667, 0.5391], ["Ga", 0.0, 0.5, 0.4966], ["Ga", 0.1667, 0.8333, 0.4966], ["Ga", 0.0, 0.0, 0.4966], ["Ga", 0.1667, 0.3333, 0.4966], ["Ga", 0.3333, 0.6667, 0.4966], ["Ga", 0.3333, 0.1667, 0.4966], ["Ga", 0.5, 0.5, 0.4966], ["Ga", 0.6667, 0.8333, 0.4966], ["Ga", 0.5, 0.0, 0.4966], ["Ga", 0.6667, 0.3333, 0.4966], ["Ga", 0.8333, 0.6667, 0.4966], ["Ga", 0.8333, 0.1667, 0.4966], ["N", 0.1667, 0.6667, 0.4827], ["N", 0.3333, 1.0, 0.4827], ["N", 0.1667, 0.1667, 0.4827], ["N", 0.3333, 0.5, 0.4827], ["N", 0.5, 0.8333, 0.4827], ["N", 0.5, 0.3333, 0.4827], ["N", 0.6667, 0.6667, 0.4827], ["N", 0.8333, 1.0, 0.4827], ["N", 0.6667, 0.1667, 0.4827], ["N", 0.8333, 0.5, 0.4827], ["N", 0.0, 0.8333, 0.4827], ["N", 1.0, 0.3333, 0.4827], ["Ga", 0.1667, 0.6667, 0.4402], ["Ga", 0.3333, 1.0, 0.4402], ["Ga", 0.1667, 0.1667, 0.4402], ["Ga", 0.3333, 0.5, 0.4402], ["Ga", 0.5, 0.8333, 0.4402], ["Ga", 0.5, 0.3333, 0.4402], ["Ga", 0.6667, 0.6667, 0.4402], ["Ga", 0.8333, 1.0, 0.4402], ["Ga", 0.6667, 0.1667, 0.4402], ["Ga", 0.8333, 0.5, 0.4402], ["Ga", 0.0, 0.8333, 0.4402], ["Ga", 1.0, 0.3333, 0.4402], ["N", 0.0, 0.5, 0.4263], ["N", 0.1667, 0.8333, 0.4263], ["N", 0.0, 0.0, 0.4263], ["N", 0.1667, 0.3333, 0.4263], ["N", 0.3333, 0.6667, 0.4263], ["N", 0.3333, 0.1667, 0.4263], ["N", 0.5, 0.5, 0.4263], ["N", 0.6667, 0.8333, 0.4263], ["N", 0.5, 0.0, 0.4263], ["N", 0.6667, 0.3333, 0.4263], ["N", 0.8333, 0.6667, 0.4263], ["N", 0.8333, 0.1667, 0.4263], ["Ga", 0.0, 0.5, 0.3838], ["Ga", 0.1667, 0.8333, 0.3838], ["Ga", 0.0, 0.0, 0.3838], ["Ga", 0.1667, 0.3333, 0.3838], ["Ga", 0.3333, 0.6667, 0.3838], ["Ga", 0.3333, 0.1667, 0.3838], ["Ga", 0.5, 0.5, 0.3838], ["Ga", 0.6667, 0.8333, 0.3838], ["Ga", 0.5, 0.0, 0.3838], ["Ga", 0.6667, 0.3333, 0.3838], ["Ga", 0.8333, 0.6667, 0.3838], ["Ga", 0.8333, 0.1667, 0.3838], ["N", 0.1667, 0.6667, 0.3699], ["N", 0.3333, 1.0, 0.3699], ["N", 0.1667, 0.1667, 0.3699], ["N", 0.3333, 0.5, 0.3699], ["N", 0.5, 0.8333, 0.3699], ["N", 0.5, 0.3333, 0.3699], ["N", 0.6667, 0.6667, 0.3699], ["N", 0.8333, 1.0, 0.3699], ["N", 0.6667, 0.1667, 0.3699], ["N", 0.8333, 0.5, 0.3699], ["N", 0.0, 0.8333, 0.3699], ["N", 1.0, 0.3333, 0.3699], ["H", 0.3333, 1.0, 0.3477], ["H", 0.1667, 0.1667, 0.3477], ["H", 0.3333, 0.5, 0.3477], ["H", 0.5, 0.8333, 0.3477], ["H", 0.6667, 0.6667, 0.3477], ["H", 0.6667, 0.1667, 0.3477], ["H", 0.8333, 0.5, 0.3477], ["H", 0.0, 0.8333, 0.3477], ["H", 1.0, 0.3333, 0.3477], ["Ga", 0.0064, 0.5008, 0.9998], ["Ga", 0.1666, 0.8317, 0.9994], ["Ga", 0.0035, 0.9964, 0.0004], ["Ga", 0.1654, 0.3312, 0.0018], ["Ga", 0.3386, 0.6715, 0.9979], ["Ga", 0.3382, 0.1716, 0.0009], ["Ga", 0.5041, 0.5028, 0.9995], ["Ga", 0.67, 0.8312, 0.0003], ["Ga", 0.5025, 0.9983, 0.0008], ["Ga", 0.665, 0.33, 0.0011], ["Ga", 0.8353, 0.6654, 0.0007], ["Ga", 0.8334, 0.1685, 0.0018], ["N", 0.1712, 0.6678, 0.0136], ["N", 0.3343, 0.0004, 0.0126], ["N", 0.168, 0.1653, 0.0147], ["N", 0.3346, 0.5017, 0.0122], ["N", 0.5036, 0.8323, 0.0143], ["N", 0.5026, 0.337, 0.0149], ["N", 0.6694, 0.6662, 0.0147], ["N", 0.837, 0.0008, 0.013], ["N", 0.6658, 0.1651, 0.0154], ["N", 0.8363, 0.497, 0.0128], ["N", 0.0018, 0.831, 0.0148], ["N", 0.0011, 0.3343, 0.0151], ["Ga", 0.1677, 0.6669, 0.0559], ["Ga", 0.3333, 0.9998, 0.0559], ["Ga", 0.1667, 0.1662, 0.0567], ["Ga", 0.3341, 0.5011, 0.0556], ["Ga", 0.5002, 0.8327, 0.0563], ["Ga", 0.5004, 0.3342, 0.0567], ["Ga", 0.667, 0.6665, 0.0565], ["Ga", 0.8339, 0.9998, 0.0561], ["Ga", 0.6663, 0.1664, 0.057], ["Ga", 0.8341, 0.4996, 0.0559], ["Ga", 0.0005, 0.833, 0.0566], ["Ga", 0.0002, 0.3339, 0.0569], ["N", 0.0, 0.5, 0.0703], ["N", 0.1667, 0.8333, 0.0703], ["N", 0.0, 0.0, 0.0703], ["N", 0.1667, 0.3333, 0.0703], ["N", 0.3333, 0.6667, 0.0703], ["N", 0.3333, 0.1667, 0.0703], ["N", 0.5, 0.5, 0.0703], ["N", 0.6667, 0.8333, 0.0703], ["N", 0.5, 0.0, 0.0703], ["N", 0.6667, 0.3333, 0.0703], ["N", 0.8333, 0.6667, 0.0703], ["N", 0.8333, 0.1667, 0.0703], ["Ga", 0.0, 0.5, 0.1128], ["Ga", 0.1667, 0.8333, 0.1128], ["Ga", 0.0, 0.0, 0.1128], ["Ga", 0.1667, 0.3333, 0.1128], ["Ga", 0.3333, 0.6667, 0.1128], ["Ga", 0.3333, 0.1667, 0.1128], ["Ga", 0.5, 0.5, 0.1128], ["Ga", 0.6667, 0.8333, 0.1128], ["Ga", 0.5, 0.0, 0.1128], ["Ga", 0.6667, 0.3333, 0.1128], ["Ga", 0.8333, 0.6667, 0.1128], ["Ga", 0.8333, 0.1667, 0.1128], ["N", 0.1667, 0.6667, 0.1267], ["N", 0.3333, 1.0, 0.1267], ["N", 0.1667, 0.1667, 0.1267], ["N", 0.3333, 0.5, 0.1267], ["N", 0.5, 0.8333, 0.1267], ["N", 0.5, 0.3333, 0.1267], ["N", 0.6667, 0.6667, 0.1267], ["N", 0.8333, 1.0, 0.1267], ["N", 0.6667, 0.1667, 0.1267], ["N", 0.8333, 0.5, 0.1267], ["N", 0.0, 0.8333, 0.1267], ["N", 1.0, 0.3333, 0.1267], ["Ga", 0.1667, 0.6667, 0.1692], ["Ga", 0.3333, 1.0, 0.1692], ["Ga", 0.1667, 0.1667, 0.1692], ["Ga", 0.3333, 0.5, 0.1692], ["Ga", 0.5, 0.8333, 0.1692], ["Ga", 0.5, 0.3333, 0.1692], ["Ga", 0.6667, 0.6667, 0.1692], ["Ga", 0.8333, 1.0, 0.1692], ["Ga", 0.6667, 0.1667, 0.1692], ["Ga", 0.8333, 0.5, 0.1692], ["Ga", 0.0, 0.8333, 0.1692], ["Ga", 1.0, 0.3333, 0.1692], ["N", 0.0, 0.5, 0.1831], ["N", 0.1667, 0.8333, 0.1831], ["N", 0.0, 0.0, 0.1831], ["N", 0.1667, 0.3333, 0.1831], ["N", 0.3333, 0.6667, 0.1831], ["N", 0.3333, 0.1667, 0.1831], ["N", 0.5, 0.5, 0.1831], ["N", 0.6667, 0.8333, 0.1831], ["N", 0.5, 0.0, 0.1831], ["N", 0.6667, 0.3333, 0.1831], ["N", 0.8333, 0.6667, 0.1831], ["N", 0.8333, 0.1667, 0.1831], ["Ga", 0.0, 0.5, 0.2256], ["Ga", 0.1667, 0.8333, 0.2256], ["Ga", 0.0, 0.0, 0.2256], ["Ga", 0.1667, 0.3333, 0.2256], ["Ga", 0.3333, 0.6667, 0.2256], ["Ga", 0.3333, 0.1667, 0.2256], ["Ga", 0.5, 0.5, 0.2256], ["Ga", 0.6667, 0.8333, 0.2256], ["Ga", 0.5, 0.0, 0.2256], ["Ga", 0.6667, 0.3333, 0.2256], ["Ga", 0.8333, 0.6667, 0.2256], ["Ga", 0.8333, 0.1667, 0.2256], ["N", 0.1667, 0.6667, 0.2396], ["N", 0.3333, 1.0, 0.2396], ["N", 0.1667, 0.1667, 0.2396], ["N", 0.3333, 0.5, 0.2396], ["N", 0.5, 0.8333, 0.2396], ["N", 0.5, 0.3333, 0.2396], ["N", 0.6667, 0.6667, 0.2396], ["N", 0.8333, 1.0, 0.2396], ["N", 0.6667, 0.1667, 0.2396], ["N", 0.8333, 0.5, 0.2396], ["N", 0.0, 0.8333, 0.2396], ["N", 1.0, 0.3333, 0.2396], ["H", 0.3333, 1.0, 0.2617], ["H", 0.1667, 0.1667, 0.2617], ["H", 0.3333, 0.5, 0.2617], ["H", 0.5, 0.8333, 0.2617], ["H", 0.6667, 0.6667, 0.2617], ["H", 0.6667, 0.1667, 0.2617], ["H", 0.8333, 0.5, 0.2617], ["H", 0.0, 0.8333, 0.2617], ["H", 1.0, 0.3333, 0.2617], ["Ga", 0.8142, 0.4824, 0.6664], ["Ga", 0.3576, 0.6298, 0.8934], ["Ga", 0.6516, 0.0161, 0.7257], ["O", 0.851, 0.8026, 0.9153], ["O", 0.936, 0.1483, 0.6994], ["O", 0.1233, 0.5263, 0.6975], ["O", 0.2717, 0.2475, 0.8027], ["O", 0.1058, 0.9478, 0.8067], ["O", 0.7955, 0.4692, 0.7052], ["O", 0.8287, 0.2075, 0.9629], ["O", 0.543, 0.7404, 0.9099], ["O", 0.4773, 0.5176, 0.6494], ["O", 0.3687, 0.2023, 0.7535], ["Ga", 0.8444, 0.7092, 0.7147], ["Ga", 0.305, 0.2874, 0.8418], ["Ga", 0.6347, 0.8051, 0.8736], ["Ga", 0.1006, 0.0945, 0.7863], ["O", 0.7221, 0.9881, 0.8618], ["O", 0.6548, 0.6081, 0.7014], ["O", 0.0857, 0.5595, 0.8544], ["Ga", 0.8069, 0.6265, 0.8466], ["O", 0.6225, 0.9187, 0.6919], ["Ga", 0.5201, 0.6009, 0.7265], ["Ti", 0.1314, 0.7206, 0.8733], ["Ga", 0.6889, 0.6697, 0.9391], ["O", 0.6229, 0.2929, 0.9619], ["O", 0.6029, 0.4269, 0.7814], ["O", 0.8581, 0.8815, 0.703], ["Ga", 0.4233, 0.8655, 0.7819], ["O", 0.3899, 0.4399, 0.745], ["O", 0.0019, 0.637, 0.9137], ["O", 0.1201, 0.2874, 0.9627], ["O", 0.2644, 0.7264, 0.9034], ["O", 0.7901, 0.03, 0.7503], ["Ga", 0.9942, 0.3255, 0.9436], ["Ga", 0.6586, 0.1468, 0.6653], ["Ga", 0.0508, 0.3366, 0.7073], ["O", 0.1702, 0.3426, 0.648], ["O", 0.2908, 0.1177, 0.8537], ["O", 0.1258, 0.913, 0.9036], ["O", 0.248, 0.4658, 0.9098], ["Ga", 0.1656, 0.1632, 0.9468], ["O", 0.3509, 0.7116, 0.9581], ["O", 0.8409, 0.6781, 0.9611], ["O", 0.5766, 0.862, 0.7997], ["O", 0.7971, 0.1225, 0.6488], ["Ga", 0.0267, 0.3999, 0.8335], ["O", 0.6531, 0.4931, 0.9158], ["O", 0.6955, 0.8244, 0.6482], ["O", 0.0137, 0.9454, 0.7576], ["O", 0.0482, 0.5001, 0.9595], ["Ga", 0.1645, 0.1714, 0.6678], ["Ga", 0.7253, 0.8882, 0.7765], ["O", 0.3157, 0.1824, 0.6501], ["O", 0.8186, 0.5896, 0.8082], ["O", 0.3996, 0.0163, 0.7961], ["O", 0.9958, 0.0341, 0.6497], ["O", 0.4901, 0.5523, 0.8037], ["O", 0.5303, 0.9996, 0.9612], ["O", 0.6768, 0.174, 0.705], ["O", 0.3144, 0.7232, 0.8098], ["O", 0.3041, 0.6896, 0.7565], ["Ga", 0.8277, 0.9882, 0.6718], ["O", 0.8372, 0.6666, 0.7535], ["O", 0.9878, 0.5343, 0.6497], ["O", 0.1781, 0.3408, 0.852], ["O", 0.6204, 0.7163, 0.7557], ["O", 0.6851, 0.3136, 0.6488], ["Ti", 0.5823, 0.3228, 0.8769], ["Ga", 0.6653, 0.1679, 0.9423], ["Ga", 0.5365, 0.854, 0.9407], ["Ti", 0.7454, 0.161, 0.8825], ["O", 0.8057, 0.807, 0.7983], ["O", 0.6744, 0.2608, 0.7613], ["Ga", 0.1681, 0.6086, 0.7858], ["O", 0.2283, 0.3548, 0.6989], ["Ga", 0.2749, 0.6573, 0.7187], ["O", 0.2988, 0.8036, 0.6954], ["O", 0.1584, 0.0993, 0.7056], ["O", 0.4956, 0.9788, 0.7481], ["Ga", 0.2664, 0.9811, 0.8259], ["O", 0.7689, 0.4725, 0.8681], ["O", 0.0035, 0.0382, 0.863], ["O", 0.6601, 0.8105, 0.9603], ["O", 0.8964, 0.2408, 0.8529], ["O", 0.3378, 0.6702, 0.6491], ["O", 0.7798, 0.6133, 0.6478], ["Ga", 0.9747, 0.2745, 0.7763], ["O", 0.7526, 0.748, 0.8605], ["O", 0.53, 0.5109, 0.9597], ["Ga", 0.1744, 0.6705, 0.9397], ["Ga", 0.3122, 0.4982, 0.6683], ["O", 0.985, 0.7494, 0.8593], ["Ga", 0.4792, 0.1306, 0.7623], ["Ga", 0.9817, 0.0355, 0.7255], ["O", 0.3396, 0.2135, 0.9616], ["Ga", 0.1282, 0.3052, 0.8904], ["O", 0.9502, 0.1205, 0.8019], ["Ga", 0.9445, 0.8713, 0.8801], ["Ga", 0.4165, 0.3762, 0.7803], ["Ga", 0.2653, 0.0874, 0.8931], ["Ga", 0.0032, 0.8187, 0.9385], ["O", 0.1433, 0.8018, 0.9595], ["O", 0.0981, 0.2112, 0.7536], ["O", 0.747, 0.3054, 0.9106], ["O", 0.073, 0.7011, 0.7812], ["O", 0.0396, 0.9891, 0.9608], ["Ga", 0.51, 0.3469, 0.9413], ["O", 0.4574, 0.6866, 0.858], ["O", 0.4482, 0.2204, 0.9075], ["Ga", 0.451, 0.8336, 0.6723], ["O", 0.1847, 0.188, 0.9079], ["Ti", 0.9692, 0.7841, 0.7818], ["Ti", 0.117, 0.7008, 0.6748], ["Ga", 0.7532, 0.4038, 0.7916], ["Ga", 0.4526, 0.6825, 0.8181], ["Ga", 0.2656, 0.2564, 0.7289], ["O", 0.165, 0.8264, 0.6473], ["O", 0.2626, 0.8597, 0.8528], ["O", 0.9582, 0.2561, 0.907], ["Ga", 0.7799, 0.332, 0.7278], ["O", 0.9978, 0.7208, 0.6961], ["O", 0.4157, 0.6358, 0.7], ["Ga", 0.8948, 0.0776, 0.841], ["O", 0.95, 0.3465, 0.7405], ["O", 0.6141, 0.1852, 0.8629], ["O", 0.6482, 0.036, 0.9132], ["O", 0.4995, 0.9947, 0.6494], ["O", 0.8768, 0.351, 0.8021], ["Ga", 0.6749, 0.6223, 0.7846], ["Ga", 0.648, 0.6524, 0.6636], ["O", 0.4906, 0.3792, 0.8537], ["O", 0.1261, 0.4317, 0.7969], ["Ga", 0.8244, 0.5, 0.9083]]}, "structure_after_r2scan": {"lattice_angstrom": [[9.567, 5.524, 0.0], [-9.567, 5.524, 0.0], [0.0, 0.0, 46.039]], "sites_fractional": [["Ga", 0.9982, 0.5036, 0.6102], ["Ga", 0.1651, 0.8343, 0.6078], ["Ga", 0.9972, 0.0013, 0.6099], ["Ga", 0.1634, 0.3309, 0.6088], ["Ga", 0.3313, 0.6664, 0.6085], ["Ga", 0.329, 0.1651, 0.6109], ["Ga", 0.4922, 0.4964, 0.6093], ["Ga", 0.6682, 0.8336, 0.6084], ["Ga", 0.4948, 0.9971, 0.6088], ["Ga", 0.6642, 0.3295, 0.6086], ["Ga", 0.8275, 0.6614, 0.6083], ["Ga", 0.8292, 0.1621, 0.6094], ["N", 0.1649, 0.6654, 0.595], ["N", 0.3321, 0.0012, 0.595], ["N", 0.1632, 0.1651, 0.5948], ["N", 0.329, 0.4989, 0.5949], ["N", 0.4997, 0.8324, 0.5957], ["N", 0.4984, 0.3328, 0.5964], ["N", 0.661, 0.6631, 0.5952], ["N", 0.8319, 0.9992, 0.5947], ["N", 0.6629, 0.163, 0.5952], ["N", 0.8304, 0.497, 0.5949], ["N", 0.994, 0.8316, 0.5962], ["N", 0.9954, 0.3336, 0.597], ["Ga", 0.1663, 0.6661, 0.5529], ["Ga", 0.3336, 0.001, 0.553], ["Ga", 0.1664, 0.1663, 0.5531], ["Ga", 0.3328, 0.4998, 0.5528], ["Ga", 0.5001, 0.8334, 0.5531], ["Ga", 0.4995, 0.3331, 0.5536], ["Ga", 0.6657, 0.666, 0.553], ["Ga", 0.8337, 0.0002, 0.5528], ["Ga", 0.6663, 0.166, 0.553], ["Ga", 0.8332, 0.4995, 0.5529], ["Ga", 0.999, 0.8336, 0.5533], ["Ga", 0.9994, 0.3336, 0.5537], ["N", 0.0, 0.5, 0.5391], ["N", 0.1667, 0.8333, 0.5391], ["N", 0.0, 0.0, 0.5391], ["N", 0.1667, 0.3333, 0.5391], ["N", 0.3333, 0.6667, 0.5391], ["N", 0.3333, 0.1667, 0.5391], ["N", 0.5, 0.5, 0.5391], ["N", 0.6667, 0.8333, 0.5391], ["N", 0.5, 0.0, 0.5391], ["N", 0.6667, 0.3333, 0.5391], ["N", 0.8333, 0.6667, 0.5391], ["N", 0.8333, 0.1667, 0.5391], ["Ga", 0.0, 0.5, 0.4966], ["Ga", 0.1667, 0.8333, 0.4966], ["Ga", 0.0, 0.0, 0.4966], ["Ga", 0.1667, 0.3333, 0.4966], ["Ga", 0.3333, 0.6667, 0.4966], ["Ga", 0.3333, 0.1667, 0.4966], ["Ga", 0.5, 0.5, 0.4966], ["Ga", 0.6667, 0.8333, 0.4966], ["Ga", 0.5, 0.0, 0.4966], ["Ga", 0.6667, 0.3333, 0.4966], ["Ga", 0.8333, 0.6667, 0.4966], ["Ga", 0.8333, 0.1667, 0.4966], ["N", 0.1667, 0.6667, 0.4827], ["N", 0.3333, 1.0, 0.4827], ["N", 0.1667, 0.1667, 0.4827], ["N", 0.3333, 0.5, 0.4827], ["N", 0.5, 0.8333, 0.4827], ["N", 0.5, 0.3333, 0.4827], ["N", 0.6667, 0.6667, 0.4827], ["N", 0.8333, 1.0, 0.4827], ["N", 0.6667, 0.1667, 0.4827], ["N", 0.8333, 0.5, 0.4827], ["N", 0.0, 0.8333, 0.4827], ["N", 1.0, 0.3333, 0.4827], ["Ga", 0.1667, 0.6667, 0.4402], ["Ga", 0.3333, 1.0, 0.4402], ["Ga", 0.1667, 0.1667, 0.4402], ["Ga", 0.3333, 0.5, 0.4402], ["Ga", 0.5, 0.8333, 0.4402], ["Ga", 0.5, 0.3333, 0.4402], ["Ga", 0.6667, 0.6667, 0.4402], ["Ga", 0.8333, 1.0, 0.4402], ["Ga", 0.6667, 0.1667, 0.4402], ["Ga", 0.8333, 0.5, 0.4402], ["Ga", 0.0, 0.8333, 0.4402], ["Ga", 1.0, 0.3333, 0.4402], ["N", 0.0, 0.5, 0.4263], ["N", 0.1667, 0.8333, 0.4263], ["N", 0.0, 0.0, 0.4263], ["N", 0.1667, 0.3333, 0.4263], ["N", 0.3333, 0.6667, 0.4263], ["N", 0.3333, 0.1667, 0.4263], ["N", 0.5, 0.5, 0.4263], ["N", 0.6667, 0.8333, 0.4263], ["N", 0.5, 0.0, 0.4263], ["N", 0.6667, 0.3333, 0.4263], ["N", 0.8333, 0.6667, 0.4263], ["N", 0.8333, 0.1667, 0.4263], ["Ga", 0.0, 0.5, 0.3838], ["Ga", 0.1667, 0.8333, 0.3838], ["Ga", 0.0, 0.0, 0.3838], ["Ga", 0.1667, 0.3333, 0.3838], ["Ga", 0.3333, 0.6667, 0.3838], ["Ga", 0.3333, 0.1667, 0.3838], ["Ga", 0.5, 0.5, 0.3838], ["Ga", 0.6667, 0.8333, 0.3838], ["Ga", 0.5, 0.0, 0.3838], ["Ga", 0.6667, 0.3333, 0.3838], ["Ga", 0.8333, 0.6667, 0.3838], ["Ga", 0.8333, 0.1667, 0.3838], ["N", 0.1667, 0.6667, 0.3699], ["N", 0.3333, 1.0, 0.3699], ["N", 0.1667, 0.1667, 0.3699], ["N", 0.3333, 0.5, 0.3699], ["N", 0.5, 0.8333, 0.3699], ["N", 0.5, 0.3333, 0.3699], ["N", 0.6667, 0.6667, 0.3699], ["N", 0.8333, 1.0, 0.3699], ["N", 0.6667, 0.1667, 0.3699], ["N", 0.8333, 0.5, 0.3699], ["N", 0.0, 0.8333, 0.3699], ["N", 1.0, 0.3333, 0.3699], ["H", 0.3333, 1.0, 0.3477], ["H", 0.1667, 0.1667, 0.3477], ["H", 0.3333, 0.5, 0.3477], ["H", 0.5, 0.8333, 0.3477], ["H", 0.6667, 0.6667, 0.3477], ["H", 0.6667, 0.1667, 0.3477], ["H", 0.8333, 0.5, 0.3477], ["H", 0.0, 0.8333, 0.3477], ["H", 1.0, 0.3333, 0.3477], ["Ga", 0.0068, 0.5022, 0.9996], ["Ga", 0.1677, 0.8334, 0.9994], ["Ga", 0.005, 0.9985, 0.0001], ["Ga", 0.1666, 0.3331, 0.0018], ["Ga", 0.3383, 0.6725, 0.9982], ["Ga", 0.3394, 0.173, 0.0006], ["Ga", 0.5049, 0.5039, 0.9997], ["Ga", 0.6707, 0.832, 0.0003], ["Ga", 0.504, 0.0, 0.0007], ["Ga", 0.666, 0.3313, 0.0011], ["Ga", 0.837, 0.6676, 0.0009], ["Ga", 0.8353, 0.1706, 0.0016], ["N", 0.1712, 0.669, 0.0137], ["N", 0.3359, 0.0021, 0.0126], ["N", 0.1695, 0.1671, 0.0146], ["N", 0.3358, 0.5033, 0.0124], ["N", 0.5044, 0.8337, 0.0142], ["N", 0.5035, 0.338, 0.0149], ["N", 0.6705, 0.6674, 0.0148], ["N", 0.8381, 0.0022, 0.0128], ["N", 0.6674, 0.1666, 0.0153], ["N", 0.8371, 0.4986, 0.0128], ["N", 0.0035, 0.8336, 0.0147], ["N", 0.0026, 0.3364, 0.0151], ["Ga", 0.1675, 0.667, 0.056], ["Ga", 0.3334, 0.0001, 0.0558], ["Ga", 0.1669, 0.1664, 0.0566], ["Ga", 0.3341, 0.5012, 0.0557], ["Ga", 0.5003, 0.833, 0.0563], ["Ga", 0.5004, 0.3342, 0.0567], ["Ga", 0.667, 0.6666, 0.0566], ["Ga", 0.834, 0.0, 0.0559], ["Ga", 0.6664, 0.1665, 0.0569], ["Ga", 0.8341, 0.4997, 0.0559], ["Ga", 0.0007, 0.8334, 0.0566], ["Ga", 0.0003, 0.3342, 0.0569], ["N", 0.0, 0.5, 0.0703], ["N", 0.1667, 0.8333, 0.0703], ["N", 0.0, 0.0, 0.0703], ["N", 0.1667, 0.3333, 0.0703], ["N", 0.3333, 0.6667, 0.0703], ["N", 0.3333, 0.1667, 0.0703], ["N", 0.5, 0.5, 0.0703], ["N", 0.6667, 0.8333, 0.0703], ["N", 0.5, 0.0, 0.0703], ["N", 0.6667, 0.3333, 0.0703], ["N", 0.8333, 0.6667, 0.0703], ["N", 0.8333, 0.1667, 0.0703], ["Ga", 0.0, 0.5, 0.1128], ["Ga", 0.1667, 0.8333, 0.1128], ["Ga", 0.0, 0.0, 0.1128], ["Ga", 0.1667, 0.3333, 0.1128], ["Ga", 0.3333, 0.6667, 0.1128], ["Ga", 0.3333, 0.1667, 0.1128], ["Ga", 0.5, 0.5, 0.1128], ["Ga", 0.6667, 0.8333, 0.1128], ["Ga", 0.5, 0.0, 0.1128], ["Ga", 0.6667, 0.3333, 0.1128], ["Ga", 0.8333, 0.6667, 0.1128], ["Ga", 0.8333, 0.1667, 0.1128], ["N", 0.1667, 0.6667, 0.1267], ["N", 0.3333, 1.0, 0.1267], ["N", 0.1667, 0.1667, 0.1267], ["N", 0.3333, 0.5, 0.1267], ["N", 0.5, 0.8333, 0.1267], ["N", 0.5, 0.3333, 0.1267], ["N", 0.6667, 0.6667, 0.1267], ["N", 0.8333, 1.0, 0.1267], ["N", 0.6667, 0.1667, 0.1267], ["N", 0.8333, 0.5, 0.1267], ["N", 0.0, 0.8333, 0.1267], ["N", 1.0, 0.3333, 0.1267], ["Ga", 0.1667, 0.6667, 0.1692], ["Ga", 0.3333, 1.0, 0.1692], ["Ga", 0.1667, 0.1667, 0.1692], ["Ga", 0.3333, 0.5, 0.1692], ["Ga", 0.5, 0.8333, 0.1692], ["Ga", 0.5, 0.3333, 0.1692], ["Ga", 0.6667, 0.6667, 0.1692], ["Ga", 0.8333, 1.0, 0.1692], ["Ga", 0.6667, 0.1667, 0.1692], ["Ga", 0.8333, 0.5, 0.1692], ["Ga", 0.0, 0.8333, 0.1692], ["Ga", 1.0, 0.3333, 0.1692], ["N", 0.0, 0.5, 0.1831], ["N", 0.1667, 0.8333, 0.1831], ["N", 0.0, 0.0, 0.1831], ["N", 0.1667, 0.3333, 0.1831], ["N", 0.3333, 0.6667, 0.1831], ["N", 0.3333, 0.1667, 0.1831], ["N", 0.5, 0.5, 0.1831], ["N", 0.6667, 0.8333, 0.1831], ["N", 0.5, 0.0, 0.1831], ["N", 0.6667, 0.3333, 0.1831], ["N", 0.8333, 0.6667, 0.1831], ["N", 0.8333, 0.1667, 0.1831], ["Ga", 0.0, 0.5, 0.2256], ["Ga", 0.1667, 0.8333, 0.2256], ["Ga", 0.0, 0.0, 0.2256], ["Ga", 0.1667, 0.3333, 0.2256], ["Ga", 0.3333, 0.6667, 0.2256], ["Ga", 0.3333, 0.1667, 0.2256], ["Ga", 0.5, 0.5, 0.2256], ["Ga", 0.6667, 0.8333, 0.2256], ["Ga", 0.5, 0.0, 0.2256], ["Ga", 0.6667, 0.3333, 0.2256], ["Ga", 0.8333, 0.6667, 0.2256], ["Ga", 0.8333, 0.1667, 0.2256], ["N", 0.1667, 0.6667, 0.2396], ["N", 0.3333, 1.0, 0.2396], ["N", 0.1667, 0.1667, 0.2396], ["N", 0.3333, 0.5, 0.2396], ["N", 0.5, 0.8333, 0.2396], ["N", 0.5, 0.3333, 0.2396], ["N", 0.6667, 0.6667, 0.2396], ["N", 0.8333, 1.0, 0.2396], ["N", 0.6667, 0.1667, 0.2396], ["N", 0.8333, 0.5, 0.2396], ["N", 0.0, 0.8333, 0.2396], ["N", 1.0, 0.3333, 0.2396], ["H", 0.3333, 1.0, 0.2617], ["H", 0.1667, 0.1667, 0.2617], ["H", 0.3333, 0.5, 0.2617], ["H", 0.5, 0.8333, 0.2617], ["H", 0.6667, 0.6667, 0.2617], ["H", 0.6667, 0.1667, 0.2617], ["H", 0.8333, 0.5, 0.2617], ["H", 0.0, 0.8333, 0.2617], ["H", 1.0, 0.3333, 0.2617], ["Ga", 0.8141, 0.4843, 0.6666], ["Ga", 0.3506, 0.6388, 0.8925], ["Ga", 0.6552, 0.0295, 0.7263], ["O", 0.8532, 0.8102, 0.9158], ["O", 0.9387, 0.1628, 0.6995], ["O", 0.1131, 0.5398, 0.699], ["O", 0.2816, 0.267, 0.8028], ["O", 0.1138, 0.9689, 0.8068], ["O", 0.7936, 0.4787, 0.7053], ["O", 0.8341, 0.2129, 0.9629], ["O", 0.5354, 0.7479, 0.9095], ["O", 0.4806, 0.5196, 0.65], ["O", 0.3687, 0.2173, 0.7529], ["Ga", 0.8502, 0.727, 0.7151], ["Ga", 0.3253, 0.3057, 0.8419], ["Ga", 0.6346, 0.8179, 0.8742], ["Ga", 0.1116, 0.1168, 0.7862], ["O", 0.7324, 0.0014, 0.8619], ["O", 0.661, 0.627, 0.7021], ["O", 0.0845, 0.5752, 0.8544], ["Ga", 0.8044, 0.6353, 0.8477], ["O", 0.6287, 0.9338, 0.6922], ["Ga", 0.5276, 0.6242, 0.727], ["Ti", 0.133, 0.7372, 0.8736], ["Ga", 0.6934, 0.6727, 0.9397], ["O", 0.6247, 0.2949, 0.9618], ["O", 0.609, 0.4493, 0.7775], ["O", 0.8666, 0.9001, 0.7038], ["Ga", 0.4287, 0.8806, 0.7824], ["O", 0.3989, 0.4616, 0.745], ["O", 0.0055, 0.651, 0.9142], ["O", 0.1248, 0.294, 0.9625], ["O", 0.2669, 0.7435, 0.9034], ["O", 0.7946, 0.0503, 0.7514], ["Ga", 0.9994, 0.3319, 0.943], ["Ga", 0.6576, 0.1464, 0.6658], ["Ga", 0.0481, 0.3508, 0.7081], ["O", 0.181, 0.3382, 0.6487], ["O", 0.3055, 0.1337, 0.8537], ["O", 0.1293, 0.9259, 0.9033], ["O", 0.2251, 0.4805, 0.9099], ["Ga", 0.1692, 0.1691, 0.9466], ["O", 0.3488, 0.7133, 0.9584], ["O", 0.845, 0.6843, 0.9615], ["O", 0.5814, 0.8774, 0.8003], ["O", 0.7989, 0.1268, 0.649], ["Ga", 0.0058, 0.419, 0.8324], ["O", 0.6587, 0.5016, 0.9164], ["O", 0.6964, 0.8285, 0.6486], ["O", 0.0245, 0.9676, 0.7576], ["O", 0.0463, 0.5043, 0.9592], ["Ga", 0.1673, 0.1648, 0.666], ["Ga", 0.7333, 0.9088, 0.7776], ["O", 0.3178, 0.1714, 0.6495], ["O", 0.813, 0.5975, 0.8092], ["O", 0.4011, 0.0296, 0.7957], ["O", 0.995, 0.0336, 0.6495], ["O", 0.4987, 0.5699, 0.8038], ["O", 0.5363, 0.0026, 0.9611], ["O", 0.6771, 0.1845, 0.7052], ["O", 0.3191, 0.7369, 0.8097], ["O", 0.3035, 0.6998, 0.7564], ["Ga", 0.8297, 0.9961, 0.6723], ["O", 0.8487, 0.6894, 0.7537], ["O", 0.9879, 0.5378, 0.6499], ["O", 0.2093, 0.3645, 0.8538], ["O", 0.6304, 0.7385, 0.756], ["O", 0.6865, 0.3145, 0.6489], ["Ti", 0.5932, 0.3299, 0.8761], ["Ga", 0.6712, 0.1727, 0.9425], ["Ga", 0.5312, 0.8504, 0.9418], ["Ti", 0.7603, 0.1716, 0.884], ["O", 0.8147, 0.826, 0.7986], ["O", 0.6691, 0.2696, 0.7616], ["Ga", 0.171, 0.6249, 0.7861], ["O", 0.2316, 0.388, 0.7017], ["Ga", 0.2726, 0.6644, 0.7188], ["O", 0.2986, 0.8106, 0.6949], ["O", 0.1672, 0.1246, 0.7051], ["O", 0.4957, 0.9889, 0.7478], ["Ga", 0.2716, 0.9954, 0.8259], ["O", 0.7791, 0.4841, 0.8689], ["O", 0.0118, 0.0519, 0.8635], ["O", 0.6578, 0.8087, 0.9603], ["O", 0.9156, 0.2581, 0.8537], ["O", 0.337, 0.6687, 0.6492], ["O", 0.7789, 0.6137, 0.6476], ["Ga", 0.9716, 0.2844, 0.7765], ["O", 0.7511, 0.7583, 0.8611], ["O", 0.532, 0.5124, 0.9599], ["Ga", 0.1743, 0.6744, 0.9393], ["Ga", 0.3167, 0.5021, 0.6684], ["O", 0.9844, 0.7617, 0.8594], ["Ga", 0.4744, 0.1398, 0.7614], ["Ga", 0.9905, 0.0564, 0.7257], ["O", 0.3425, 0.215, 0.9612], ["Ga", 0.1311, 0.3141, 0.8894], ["O", 0.955, 0.1346, 0.8017], ["Ga", 0.9453, 0.8832, 0.8806], ["Ga", 0.4233, 0.3971, 0.7802], ["Ga", 0.2711, 0.1, 0.8929], ["Ga", 0.0069, 0.825, 0.9384], ["O", 0.1466, 0.8075, 0.9596], ["O", 0.1038, 0.2308, 0.7535], ["O", 0.761, 0.317, 0.9117], ["O", 0.0778, 0.72, 0.783], ["O", 0.0423, 0.995, 0.9604], ["Ga", 0.5136, 0.3505, 0.9411], ["O", 0.4579, 0.6991, 0.858], ["O", 0.4574, 0.2303, 0.9067], ["Ga", 0.453, 0.8333, 0.6733], ["O", 0.1996, 0.2078, 0.9081], ["Ti", 0.9777, 0.807, 0.7824], ["Ti", 0.1164, 0.7082, 0.6751], ["Ga", 0.7447, 0.4146, 0.7918], ["Ga", 0.4575, 0.6972, 0.8184], ["Ga", 0.2723, 0.2814, 0.7287], ["O", 0.167, 0.8291, 0.6466], ["O", 0.2649, 0.8726, 0.8525], ["O", 0.959, 0.2489, 0.9074], ["Ga", 0.7754, 0.3421, 0.7284], ["O", 0.997, 0.7337, 0.6951], ["O", 0.4229, 0.6566, 0.6998], ["Ga", 0.905, 0.0921, 0.8411], ["O", 0.9449, 0.3566, 0.7414], ["O", 0.6312, 0.1981, 0.8631], ["O", 0.6569, 0.0456, 0.9127], ["O", 0.5009, 0.993, 0.6494], ["O", 0.8619, 0.3556, 0.8032], ["Ga", 0.6839, 0.642, 0.7848], ["Ga", 0.6513, 0.6567, 0.6636], ["O", 0.5145, 0.3913, 0.8504], ["O", 0.115, 0.4447, 0.7975], ["Ga", 0.8299, 0.5092, 0.9091]]}, "definitions": "The barrier for holes is the channel's valence edge less the insulator's, and that for electrons is the insulator's conduction edge less the channel's. By our own rule, the glass's valence edge passes over one filled level for every 20 anions, which in oxides usually puts it 0.2 to 0.7 eV under the highest, and with nitrogen can put it further. Its conduction edge passes over up to as many empty levels that are spread over fewer than ten atoms.", "run_times": ["r²SCAN and HSE06 on the channel's crystal (4 atoms): 11 s on 16 vCPUs (Intel Xeon).", "melt, quench and vibrations of the glass with PET-MAD, 6 runs (120 atoms): 1,070 to 3,274 s each on 4 vCPUs (AMD EPYC, Intel Xeon).", "r²SCAN relaxation of the glass in the DFT code, 6 runs (120 atoms): 166 to 704 s each on 16 vCPUs (AMD EPYC, Intel Xeon).", "levels of the glass in the DFT code, once with HSE06 and twice with dielectric-dependent PBE0, 6 runs (120 atoms): 421 to 1,448 s each on 16 vCPUs (AMD EPYC, Intel Xeon).", "melt and quench of the insulator on the channel with PET-MAD, 10 runs (302 atoms): 1,034 to 2,246 s each on 16 vCPUs (AMD EPYC, Intel Xeon).", "r²SCAN relaxation of the stack in the DFT code, 10 runs (392 atoms): 393 to 723 s each on 16 vCPUs (AMD EPYC, Intel Xeon)."]}